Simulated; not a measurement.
{"formula": "C13H14Cl2N2Pb", "space_group": "P2_1/m", "property": "orbital make-up of the electronic states", "method": {"name": "r²SCAN+rVV10, with Löwdin's projections of the states", "program": "our DFT code", "known_error": "In our tests on 61 crystals, our DFT code and VASP agreed within 0.05 eV on a centre and 1 point on a share nine times in ten, but another choice of orbitals often changes a share by 10 to 60% of itself, and typically moves a centre by 0.1 eV, or by 0.3 for an early metal's d and 0.7 for a metal's p."}, "notes": ["Our DFT code projects the states on free atoms' orbitals, made orthogonal by Löwdin's method, and our own script averages over energy, so counts and shares are approximate.", "A shell's centre is the mean energy of the middle 80% of its filled states, over all its element's atoms, and its marks are the means around their 10% and 90% points. Its count includes its share of the bonds, so a formally empty shell has one too.", "What a shell has below the lowest energy that is counted, as in the 2s bands of N, O and F, is left out, so its count can be short.", "Energies are from the valence-band top, and states are counted down to −12 eV, or −17 for Pb 6s. A shell may have gaps between its marks, so its centre is a mean and needn't be a level. Weight in a distant band can pull a mark far out, and the centre too.", "The shares of the highest filled and the lowest empty state are means over any states that are degenerate with them. Those within 0.3 eV can differ, since a flatter band nearby can outweigh that state.", "The rest of the states lies in shells that aren't named, such as most elements' outer s, or in no orbital, as between the atoms.", "These states are calculated without spin–orbit coupling, which would split Pb 6p.", "The remaining notes are on the crystal's structure and ground state.", "Without spin–orbit coupling, the gap in r²SCAN+rVV10 of a halide of Tl or Pb is typically about 10% too narrow."], "caution": "The crystal's structure or ground state is in some doubt; see the notes after the results.", "structure": {"cell": {"a": 4.168, "b": 15.192, "c": 11.113, "beta": 101.97}, "sites": [["N", "4f", 0.1415, 0.0779, 0.2365], ["H", "2e", 0.0789, 0.25, 0.8318], ["H", "2e", 0.9031, 0.25, 0.672], ["H", "4f", 0.0919, 0.5747, 0.9456], ["H", "4f", 0.1002, 0.5753, 0.4515], ["H", "4f", 0.3861, 0.1702, 0.6299], ["H", "4f", 0.3612, 0.0706, 0.9309], ["H", "4f", 0.3535, 0.0701, 0.4209], ["H", "4f", 0.5637, 0.1695, 0.7892], ["Pb", "2e", 0.2553, 0.25, 0.2272], ["C", "2e", 0.1342, 0.25, 0.7396], ["C", "4f", 0.0521, 0.5387, 0.8595], ["C", "4f", 0.0533, 0.544, 0.3617], ["C", "4f", 0.158, 0.0838, 0.7371], ["C", "4f", 0.2033, 0.0415, 0.8507], ["C", "4f", 0.1953, 0.0362, 0.3448], ["C", "4f", 0.3316, 0.1678, 0.7221], ["Cl", "2e", 0.6672, 0.25, 0.0407], ["Cl", "2e", 0.8634, 0.25, 0.4124]], "relaxed_in": "r²SCAN+rVV10", "starting_structure": "a measured one from the Crystallography Open Database"}, "values": {"filled_shells": {"N 2p": {"electrons_per_atom": 3.6, "centre_eV": -4.17, "lower_mark_eV": -9.7, "upper_mark_eV": -1.1}, "H 1s": {"electrons_per_atom": 0.7, "centre_eV": -5.48, "lower_mark_eV": -9.9, "upper_mark_eV": -2.5}, "Pb 6s": {"electrons_per_atom": 2.0, "centre_eV": -5.65, "lower_mark_eV": -7.9, "upper_mark_eV": -0.1}, "Pb 6p": {"electrons_per_atom": 1.0, "centre_eV": -2.34, "lower_mark_eV": -4.1, "upper_mark_eV": -1.8}, "C 2p": {"electrons_per_atom": 2.8, "centre_eV": -4.86, "lower_mark_eV": -9.3, "upper_mark_eV": -1.4}, "Cl 3p": {"electrons_per_atom": 5.6, "centre_eV": -1.59, "lower_mark_eV": -2.7, "upper_mark_eV": -0.7}}, "shares_within_0.3_eV_of_the_valence_band_top_percent": {"Cl 3p": 50, "Pb 6s": 19, "N 2p": 17, "C 2p": 6, "H 1s": 2, "the rest": 6}, "shares_within_0.3_eV_of_the_conduction_band_bottom_percent": {"C 2p": 65, "N 2p": 24, "Pb 6p": 3, "H 1s": 2, "Cl 3p": 1, "the rest": 6}, "shares_of_the_highest_filled_state_percent": {"Cl 3p": 52, "Pb 6s": 19, "N 2p": 16, "C 2p": 5, "H 1s": 2, "the rest": 5}, "shares_of_the_lowest_empty_state_percent": {"C 2p": 64, "N 2p": 24, "Pb 6p": 3, "H 1s": 2, "Cl 3p": 1, "the rest": 6}}, "ground_state": {"method": "r²SCAN+rVV10", "program": "our DFT code", "energy_above_hull_meV_per_atom": 153, "magnetic_order": "none"}, "notes_on_the_results": {"notes": ["The remaining notes are on the crystal's structure and ground state.", "The crystal's relaxation moved far from the starting structure.", "Its volume ends 6% smaller than in the measured structure from which it began. The calculation leaves out thermal and zero-point expansion."]}, "run_times": {"this_property": ["Our DFT code, r²SCAN+rVV10 single point with density of states (64 atoms, 54 k-points, 280-point k-mesh for the density of states): 2.1 min on 16 vCPUs (AMD EPYC)."]}}